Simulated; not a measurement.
{"formula": "CsPmMnBr6", "space_group": "P312", "property": "band gap", "method": {"name": "HSE06, without phonons or spin–orbit coupling", "program": "our DFT code", "known_error": "We have no test on such salts of divalent manganese, and in our tests on ten ionic halides without moments, to which it gave 4 to 6 eV, HSE06 was 1.1 to 2.6 eV narrower than the measured band gap."}, "notes": ["The least direct gap is taken within one spin.", "HSE06's band edges were sought on its k-mesh, at points where the ground state's bands lie at or near their edges, and where its own levels pointed to a narrower gap. So a place that symmetry doesn't fix is usually taken from those bands, and is only rough.", "Real 4f levels can lie within the gap, and absorb light below it.", "Excitations within a partly filled d shell can absorb light far below this gap.", "Coordinates of k are in the reciprocal axes of the conventional cell.", "The remaining notes are on the crystal's structure and ground state.", "Pm is calculated as trivalent, with its 4f electrons held in the core, so their moment and levels are left out. Its PAW file is pslibrary's, regenerated with an added f projector that was set by agreement with VASP.", "r²SCAN+U+rVV10 can choose the wrong magnetic order, or give one to a crystal that really has none."], "caution": "The crystal's structure or ground state is in some doubt; see the notes after the results.", "structure": {"cell": {"a": 7.195, "c": 7.923}, "sites": [["Cs", "1a", 0, 0, 0], ["Pm", "1d", "1/3", "2/3", 0.5], ["Mn", "1f", "2/3", "1/3", 0.5], ["Br", "6l", 0.3805, 0.0175, 0.2965]], "relaxed_in": "r²SCAN+U+rVV10 (U = 1.7 eV on Mn)", "starting_structure": "a calculated one from the Alexandria database"}, "values": {"band_gap_eV": 4.66, "gap_type": "indirect, but nearly direct", "valence_top_at": "near k = (0, 0, 0.17)", "conduction_bottom_at": "Γ", "least_direct_gap_eV": 4.68, "least_direct_gap_at": "near k = (0, 0, 0.08)", "sizes_of_the_largest_moments_within_atomic_spheres_μB": {"Mn": 4.58}}, "ground_state": {"method": "r²SCAN+U+rVV10", "program": "our DFT code", "energy_above_hull_meV_per_atom": 66, "band_gap_eV": 3.93, "magnetic_order_without_4f_moments": "ferromagnetic", "kind_of_order_is_decided_in_this_method": false}, "notes_on_the_results": {"notes": ["At their nearest, the two edges' k-points lie 0.13 Å⁻¹ apart.", "Both edges belong to the majority spin.", "The remaining notes are on the crystal's structure and ground state.", "The magnetic order is undecided, since the lowest states are too close to rank with confidence. The spins lie 7.2 Å or more apart and hardly couple, so they would be paramagnetic at all but the lowest temperatures.", "The gap depends on the order: in r²SCAN+U+rVV10 and on the same k-points, another state, with opposed spins and no net moment, has a gap that is 0.16 eV wider."]}, "run_times": {"this_property": ["Our DFT code, HSE06 single point with band energies (9 atoms, 3×3×3 k-mesh, bands at 8 k-points, spin-polarised): 2.3 min on 16 vCPUs (AMD EPYC)."]}}